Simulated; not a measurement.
{"formula": "SmOF", "space_group": "R-3m", "property": "point defect", "of": {"defect": "O on F's site"}, "method": {"name": "HSE06 supercell at one k-point, with the atoms held where r²SCAN left them after a search in PBEsol, and corrected for its size", "program": "VASP 6.6.1, with our DFT code for the band gap and the permittivities, and pydefect 0.10.1 for the correction"}, "notes": ["Charges from +1 to −1 were calculated, in a supercell of 66 atoms whose images lie 10.3 Å apart. There, at one mean-value k-point, away from Γ, VASP relaxed nine defect structures with PBEsol, and then, with r²SCAN, the best at each charge that the defect held. A relaxation stops, often at its first step in the second functional, once it is predicted to gain under 4 meV more in the first or 8 meV in the second, and that gain is counted. One that runs out of steps may have up to 50 meV left. The size correction (after Kumagai and Oba) uses a static permittivity of 11.7 to 12.7 by axis.", "Only the nearest neighbours are listed, so longer bonds may be left out.", "The remaining notes are on the crystal's structure and ground state.", "Sm is calculated as trivalent, with its 4f electrons held in the core, so their moment and levels are left out. Its PAW file is pslibrary's, regenerated with an added f projector that was set by agreement with VASP.", "Sm's empty 4f level may really lie below the conduction band, and narrow the gap.", "The gap in r²SCAN is usually too narrow, unless a real 4f level lies inside it."], "caution": "Some of these results are doubtful; see the notes after them.", "values": {"host_band_gap_eV": 6.24, "stable_charges": [0, -1], "transition_levels": [{"charges": "0/-1", "above_valence_band_eV": 1.05, "below_conduction_band_eV": 5.19}]}, "structure": {"cell": {"a": 3.898, "c": 19.401}, "sites": [["Sm", "6c", 0, 0, 0.2419], ["O", "6c", 0, 0, 0.1215], ["F", "6c", 0, 0, 0.3697]], "relaxed_in": "r²SCAN", "starting_structure": "a calculated one from the Materials Project"}, "ground_state": {"method": "r²SCAN", "program": "our DFT code", "energy_above_hull_meV_per_atom": 0, "magnetic_order_without_4f_moments": "none"}, "notes_on_the_results": {"notes": ["VASP then ran HSE06 on two of the defect's structures and on the perfect cell, with the atoms held. Those are the states that were stable in r²SCAN or might become so, and the hybrid hasn't tested any other charge. The valence-band top is the perfect cell's highest level, moved by r²SCAN's step from its k-point to the true top, and the gap of 6.2 eV is HSE06's by our DFT code. The 4f electrons of Sm are held in the core, so any band edge, level or trapping that they would bring is left out.", "As the Fermi level rises through the gap, the defect's charge goes from 0 to −1. (0/−1) lies 1.05 eV above the valence-band top and 5.19 eV below the conduction-band bottom. No positive state was found to be stable in the gap.", "Counting from the valence-band top, the study from r²SCAN's energies, in the same gap, has (0/−1) at 1.12 eV.", "At a charge of −1, it has 4 Sm at 2.35 Å, 3 F at 2.75 Å and 3 O at 2.84 Å, where F had 4 Sm at 2.49 Å, 3 F at 2.66 Å and 3 O at 2.79 Å. At a charge of 0, with one unpaired electron and 70% of the atoms' spin on one O, it has 4 Sm at 2.42 to 2.52 Å, 3 O at 2.61 to 2.84 Å and 3 F at 2.71 to 2.75 Å, where F had 4 Sm at 2.49 Å, 3 F at 2.66 Å and 3 O at 2.79 Å.", "HSE06 often makes so wide a gap too narrow, by a few tenths of an eV or, in the widest, by over 2 eV, so levels may lie further from one edge or both than is given, and one just inside the true gap may be missed."], "on_the_method": {"known_error": "This sort of defect wasn't checked systematically, but donors' levels deeper than 0.1 eV were 0.3 eV from measured ones on average, and anion vacancies' 0.5 eV."}}, "run_times": {"this_property": ["Our DFT code, r²SCAN single point (6 atoms, 108 k-points): 3 s on 4 vCPUs (Intel Xeon 6975P-C).", "Our DFT code, HSE06 single point with band energies (6 atoms, 64 k-points, bands at 2 k-points): 18 s on 16 vCPUs (Intel Xeon).", "Our DFT code, r²SCAN single point with band energies (6 atoms, 256 k-points, bands at 4 k-points): 9 s on 4 vCPUs (Intel Xeon Platinum 8259CL).", "Our DFT code, r²SCAN DFPT Γ-point phonons, permittivity and Born charges with their ground state (6 atoms, 108 k-points): 70 s on 4 vCPUs (AMD EPYC).", "pydefect, finite-size charge corrections, 9 runs: 2 to 3 s each on 4 vCPUs (AMD EPYC), summing to 19 s.", "Its runs, timed or not, include those on the perfect crystal, and the semilocal search for the defect's structures."]}}